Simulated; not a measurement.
{"formula": "CuMg30AlO32", "space_group": "P4/mmm", "property": "electric field gradients and quadrupole couplings", "method": {"name": "r²SCAN", "program": "dft", "known_error": "In our tests on 74 crystals, 83 quadrupole couplings of various elements lay typically 10% from the measured ones, and within 25% four times in five, though small ones can be far off."}, "notes": ["The gradients are for atoms at rest. Vzz is the tensor's principal value of largest size. A coupling is the size of eQVzz/h, for the isotope's tabulated quadrupole moment Q (Stone, IAEA, INDC(NDS)-0833, 2021). A site's number counts its element's sites in the structure's order.", "The remaining notes are on the crystal's structure and ground state.", "r²SCAN binds monovalent Cu in oxides too weakly against divalent Cu and the metal, by about 0.1 eV for each Cu atom in our test against measurement. So it makes Cu₂O unstable against CuO and Cu, though the real one is stable.", "r²SCAN puts Cu's and Ag's filled d levels too high, so such a compound's gap is typically 0.8 to 1.5 eV too narrow, and can close."], "caution": "Some of these results are doubtful; see the notes after them.", "values": {"sites": {"Cu": {"Vzz_1e21_V_per_m2": -1.46, "asymmetry": 0.0, "Vzz_axis": "along c (towards a neighbouring O)", "isotope": "63Cu", "quadrupole_coupling_size_MHz": 7.74, "highest_NQR_line_MHz": 3.87}, "Mg1": {"Vzz_1e21_V_per_m2": -1.77, "asymmetry": 0.0, "isotope": "25Mg", "quadrupole_coupling_size_MHz": 8.5, "highest_NQR_line_MHz": 2.55}, "Mg2": {"Vzz_1e21_V_per_m2": 1.98, "asymmetry": 0.0, "isotope": "25Mg", "quadrupole_coupling_size_MHz": 9.5, "highest_NQR_line_MHz": 2.85}, "Mg3": {"Vzz_1e21_V_per_m2": 0.62, "asymmetry": 0.83, "isotope": "25Mg", "quadrupole_coupling_size_MHz": 2.98, "highest_NQR_line_MHz": 0.811}, "Mg4": {"Vzz_1e21_V_per_m2": -3.03, "asymmetry": 0.95, "isotope": "25Mg", "quadrupole_coupling_size_MHz": 14.6, "highest_NQR_line_MHz": 3.89}, "Mg5": {"Vzz_1e21_V_per_m2": -0.191, "asymmetry": 0.88, "isotope": "25Mg", "quadrupole_coupling_size_MHz": 0.918, "highest_NQR_line_MHz": 0.248}, "Mg6": {"Vzz_1e21_V_per_m2": 0.044, "asymmetry": 0.07, "isotope": "25Mg", "quadrupole_coupling_size_MHz": 0.213, "highest_NQR_line_MHz": 0.064}, "Mg7": {"Vzz_1e21_V_per_m2": -0.28, "asymmetry": 0.21, "isotope": "25Mg", "quadrupole_coupling_size_MHz": 1.34, "highest_NQR_line_MHz": 0.399}, "Mg8": {"Vzz_1e21_V_per_m2": 0.28, "asymmetry": 0.42, "isotope": "25Mg", "quadrupole_coupling_size_MHz": 1.36, "highest_NQR_line_MHz": 0.394}, "Al": {"Vzz_1e21_V_per_m2": 0.58, "asymmetry": 0.0, "isotope": "27Al", "quadrupole_coupling_size_MHz": 2.05, "highest_NQR_line_MHz": 0.616}, "O1": {"Vzz_1e21_V_per_m2": 0.61, "asymmetry": 0.0, "isotope": "17O", "quadrupole_coupling_size_MHz": 0.375, "highest_NQR_line_MHz": 0.112}, "O2": {"Vzz_1e21_V_per_m2": 2.58, "asymmetry": 0.0, "isotope": "17O", "quadrupole_coupling_size_MHz": 1.59, "highest_NQR_line_MHz": 0.478}, "O3": {"Vzz_1e21_V_per_m2": 0.54, "asymmetry": 0.84, "isotope": "17O", "quadrupole_coupling_size_MHz": 0.335, "highest_NQR_line_MHz": 0.091}, "O4": {"Vzz_1e21_V_per_m2": -0.55, "asymmetry": 0.29, "isotope": "17O", "quadrupole_coupling_size_MHz": 0.342, "highest_NQR_line_MHz": 0.101}, "O5": {"Vzz_1e21_V_per_m2": 0.29, "asymmetry": 0.4, "isotope": "17O", "quadrupole_coupling_size_MHz": 0.181, "highest_NQR_line_MHz": 0.053}, "O6": {"Vzz_1e21_V_per_m2": 2.52, "asymmetry": 0.16, "isotope": "17O", "quadrupole_coupling_size_MHz": 1.56, "highest_NQR_line_MHz": 0.465}, "O7": {"Vzz_1e21_V_per_m2": -0.37, "asymmetry": 0.2, "isotope": "17O", "quadrupole_coupling_size_MHz": 0.229, "highest_NQR_line_MHz": 0.068}, "O8": {"Vzz_1e21_V_per_m2": 0.22, "asymmetry": 0.6, "isotope": "17O", "quadrupole_coupling_size_MHz": 0.137, "highest_NQR_line_MHz": 0.039}}}, "structure": {"cell": {"a": 8.411, "c": 8.4}, "sites": [["Cu", "1a", 0, 0, 0], ["Mg", "1b", 0, 0, 0.5], ["Mg", "1d", 0.5, 0.5, 0.5], ["Mg", "2e", 0, 0.5, 0.5], ["Mg", "2f", 0, 0.5, 0], ["Mg", "4j", 0.2463, 0.2463, 0], ["Mg", "4k", 0.2488, 0.2488, 0.5], ["Mg", "8s", 0.2471, 0, 0.2478], ["Mg", "8t", 0.2484, 0.5, 0.2501], ["Al", "1c", 0.5, 0.5, 0], ["O", "2g", 0, 0, 0.2615], ["O", "2h", 0.5, 0.5, 0.2363], ["O", "4i", 0, 0.5, 0.2499], ["O", "4l", 0.2658, 0, 0], ["O", "4m", 0.2526, 0, 0.5], ["O", "4n", 0.2673, 0.5, 0], ["O", "4o", 0.2532, 0.5, 0.5], ["O", "8r", 0.2505, 0.2505, 0.2494]], "relaxed_in": "r²SCAN", "starting_structure": "a calculated one from the Materials Project"}, "ground_state": {"method": "r²SCAN", "program": "dft", "energy_above_hull_meV_per_atom": 31, "magnetic_order": "none"}, "notes_on_the_results": {"notes": ["By Löwdin's projections, Cu's d orbitals hold 9.95 electrons, and dxy + dx²−y² − (dxz + dyz)/2 − dz² is 0.00, with z along the axis of Vzz. These counts move charge from anions to cations, so they compare only between sites with like neighbours, and to about 0.03 electron. A positive imbalance makes Vzz more positive, but uneven p orbitals, which aren't counted, often outweigh it.", "Where the asymmetry is near 1, Vzz's sign and axis say little.", "The remaining notes are on the crystal's structure and ground state.", "Another structure of this formula, one from the Materials Project in space group P4/mmm too but with its atoms arranged differently, lies 6 meV per atom below the crystal."]}, "run_times": {"this_property": ["r²SCAN single point with electric field gradients (64 atoms, 5×5×5 k-mesh): 27 s on 16 vCPUs (AMD EPYC).", "r²SCAN single point (64 atoms, 5×5×5 k-mesh): 36 s on 16 vCPUs (AMD EPYC).", "Together these used 17 vCPU-minutes."]}}